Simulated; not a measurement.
{"molecule": "TaCl3(OiPr)", "what": "The cross section and rate for the ionisation of trichloro(isopropoxo)tantalum by electrons, with its polarisability, in the gas", "formula": "C3H7Cl3OTa", "ligands": {"OiPr": "isopropoxo"}, "about": "Each species is calculated as one molecule in vacuum, in its lowest form found. Molecules are chosen to fill series, and some have never been made.", "series": ["The ions of MCl3(OiPr), in the gas", "The ions of TaCl3X, in the gas", "The ions of TaCl3(OiPr)ₙ, in the gas"], "method": {"structure": "The lowest form found of the neutral, a doublet, from starts that the learned potential OrbMol-v2 proposed. It was relaxed in ωB97X-D3(BJ), in PySCF.", "cross_section": "The binary-encounter-Bethe (BEB) model of Kim and Rudd (Phys. Rev. A 50, 3954), a formula with no fitted constant, on the binding and kinetic energies of Hartree–Fock orbitals from PySCF 2.15.1. Those are in def2-TZVP. The level with the largest share (95%) of the orbital that ωB97X-D3(BJ)'s ion lacks is moved to ωB97M-V's vertical ionisation energy, as is any that lies above that, and the others keep Hartree–Fock's energies, which are often too deep. The rates depend strongly on those levels, so they're rougher than the peak. It's the total over all the ions that a collision gives, but leaves out excitation followed by autoionisation. Orbitals of like energies are listed together. Atoms beyond Ne have that basis uncontracted, and SBKJC core potentials, after Huo and Kim (Chem. Phys. Lett. 319, 576). Ionisation from those cores is left out.", "on_G₀W₀'s_levels": "The same sum, on ωB97X-D3(BJ)'s orbitals in that basis, with their binding energies from PySCF's G₀W₀ (density-fitted, by analytic continuation), and with no level moved. Each estimates a band of the photoelectron spectrum, without spin–orbit coupling, though beyond about 20 eV a real band often breaks up into satellites. Levels that DFT puts deeper than 40 eV only keep DFT's energies, and are marked so. A level's make-up is Löwdin's, in the free atoms' orbitals. Each spin has levels of its own, which only roughly stand for the ion's multiplets.", "dipole_and_polarisability": "ωB97M-V without its VV10 term, in PySCF, with all electrons in x2c-TZVPPall and diffuse functions. The polarisability is the electronic part alone, from the dipole in small static fields."}, "checks_against_measurements": ["On 1 measured peak cross section of a transition metal's compound, BEB on Hartree–Fock's levels is off by 0.30 Å² (2.0%), but that is too few to judge. BEB on G₀W₀'s levels is off by 9.7%.", "The rates, and the cross sections away from the peak, aren't checked.", "On 23 measured first photoelectron bands of transition metals' compounds (mostly closed shells), G₀W₀ is off by a mean of 0.25 eV (2.6%) and at most 0.7 eV, which passes the limit of 5% that was set beforehand. Their deeper levels aren't checked.", "On 16 measured polarisabilities (of hydrides, halides, three metallocenes and OsO4), ωB97M-V is off by a mean of 0.31 Å³ (3.6%), which passes the limit of 6% that was set beforehand, as do its trends. It had no case like this one, so this counts as unchecked."], "vertical_ionisation_energy_eV": {"ωB97M-V": 7.2, "PBE0-D3(BJ)": 7.07, "r²SCAN-D4": 6.95, "B2GP-PLYP-D3(BJ)": 6.91}, "Hartree–Fock_orbitals_[binding_eV,kinetic_eV,electrons]": [[9.1, 42.2, 1, "moved to the ionisation energy"], [12.2, 25.5, 1], [12.2, 28.4, 1], [12.4, 32.5, 2], [12.5, 27.3, 2], [13.0, 28.2, 2], [13.3, 30.2, 3], [13.5, 29.9, 2], [13.9, 25.7, 5], [14.3, 28.1, 2], [14.7, 33.4, 2], [14.9, 27.9, 2], [15.2, 31.5, 2], [15.4, 27.8, 2], [15.7, 37.0, 2], [17.3, 38.8, 2], [17.9, 37.9, 2], [18.9, 36.0, 2], [22.6, 41.7, 2], [26.2, 35.2, 2], [28.9, 40.0, 2], [29.3, 16.2, 6], [36.9, 70.8, 2], [50.0, 47.0, 1], [51.6, 46.2, 3], [52.5, 46.0, 2], [90.4, 35.9, 2], [306.6, 435.9, 6], [560.3, 794.4, 2]], "BEB_cross_section_Å²": {"8 eV": 0.0945, "10 eV": 0.337, "12 eV": 0.547, "15 eV": 2.12, "20 eV": 7.08, "30 eV": 14.2, "50 eV": 20.2, "70 eV": 21.6, "100 eV": 21.2, "200 eV": 16.9, "500 eV": 9.97, "1000 eV": 6.05}, "its_peak": {"eV": 76, "Å²": 21.7}, "BEB_rate_coefficient_for_Maxwellian_electrons_m³_per_s": {"kT = 2 eV": {"value": 5.1e-16, "with_the_methods'_highest_and_lowest_ionisation_energies": [5.1e-16, 5.9e-16]}, "kT = 3 eV": {"value": 3.7e-15, "with_the_methods'_highest_and_lowest_ionisation_energies": [3.7e-15, 4e-15]}, "kT = 5 eV": {"value": 2.5e-14, "with_the_methods'_highest_and_lowest_ionisation_energies": [2.5e-14, 2.6e-14]}, "kT = 10 eV": {"value": 1.4e-13, "with_the_methods'_highest_and_lowest_ionisation_energies": [1.4e-13, 1.4e-13]}}, "on_G₀W₀'s_levels": {"G₀W₀_levels_[binding_eV,kinetic_eV,electrons,make-up]": [[7.1, 41.7, 1, "62% Ta 5d, 24% Cl 3p"], [11.3, 32.8, 3, "74% Cl 3p"], [11.5, 31.5, 3, "76% Cl 3p"], [12.0, 34.2, 2, "56% Cl 3p"], [12.1, 23.9, 1, "82% Cl 3p"], [12.4, 28.3, 4, "64% Cl 3p"], [12.5, 23.9, 1, "78% Cl 3p"], [12.9, 26.1, 4, "67% Cl 3p"], [13.2, 30.0, 2, "59% Cl 3p"], [13.6, 33.2, 2, "36% C 2p, 25% H 1s"], [13.8, 30.8, 3, "40% Cl 3p"], [13.9, 28.2, 1, "57% Cl 3p"], [14.5, 28.2, 2, "58% C 2p, 35% H 1s"], [14.5, 36.2, 2, "41% C 2p, 24% H 1s"], [15.7, 37.3, 2, "50% C 2p, 28% O 2p"], [16.4, 36.2, 2, "55% C 2p"], [17.2, 36.7, 2, "46% C 2p, 28% O 2p"], [20.2, 43.3, 2, "25% C 2s, 24% H 1s"], [23.2, 36.1, 2, "48% C 2s, 32% H 1s"], [24.5, 16.2, 6, "88% Cl 3s"], [25.1, 42.2, 2, "48% C 2s, 20% H 1s"], [31.2, 70.6, 2, "62% O 2s"], [46.0, 46.5, 2, "98% Ta 5p", "DFT's"], [46.8, 46.1, 4, "97% Ta 5p", "DFT's"], [80.9, 36.5, 2, "98% Ta 5s", "DFT's"], [280.6, 435.5, 6, "99% C 1s", "DFT's"], [524.1, 793.8, 2, "100% O 1s", "DFT's"]], "BEB_cross_section_Å²": {"8 eV": 0.117, "10 eV": 0.372, "12 eV": 0.756, "15 eV": 3.57, "20 eV": 9.44, "30 eV": 17.5, "50 eV": 23.8, "70 eV": 25.1, "100 eV": 24.3, "200 eV": 19.1, "500 eV": 11.1, "1000 eV": 6.73}, "its_peak": {"eV": 72, "Å²": 25.1}, "BEB_rate_coefficient_for_Maxwellian_electrons_m³_per_s": {"kT = 2 eV": 7.1e-16, "kT = 3 eV": 5.2e-15, "kT = 5 eV": 3.4e-14, "kT = 10 eV": 1.8e-13}, "agreement": "Its first level, at 7.07 eV, is 1% below ωB97M-V's vertical ionisation energy without its spin–orbit shift. Its peak is 16% above that on Hartree–Fock's levels, and its rate at kT = 3 eV is 40% above theirs."}, "in_ωB97M-V": {"dipole_moment_D": 4.07, "mean_polarisability_Å³": 19.1}, "atoms_in_ωB97X-D3(BJ)_Å": "Ta 0.000 0.000 0.000; Cl 0.050 -2.198 0.682; Cl -1.281 1.703 0.864; Cl 2.100 0.660 0.674; C 0.947 0.504 -3.365; C -0.380 -0.196 -3.112; C -0.402 -1.643 -3.582; O -0.675 -0.173 -1.710; H 1.161 0.542 -4.444; H 0.925 1.536 -2.982; H 1.771 -0.037 -2.870; H -1.196 0.366 -3.597; H 0.397 -2.219 -3.088; H -0.245 -1.692 -4.671; H -1.367 -2.113 -3.345", "run_times": ["ωB97X-D3(BJ) relaxations of a neutral species, with its vibrations, and its single points in four functionals and with spin–orbit coupling, and its ions at that structure, its Hartree–Fock orbitals and its dipole in small fields, in PySCF (15 atoms): 2,988 s on 8 vCPUs (AMD EPYC).", "ωB97X-D3(BJ) single points of a neutral and its cation, with the neutral's Hartree–Fock orbitals and G0W0 levels, in PySCF (15 atoms): 371 s on 8 vCPUs (AMD EPYC)."]}